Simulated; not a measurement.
{"formula": "Li4OCl2", "space_group": "I4/mmm", "property": "Bader charges", "method": {"name": "r²SCAN, with Bader's analysis of the density", "program": "our DFT code", "known_error": "In our tests on over 100 crystals, our DFT code's and VASP's mean charges of an element differed by 0.01 e in the median, and by about 0.3 e at most, in perchlorates, where our DFT code's match a calculation with all the electrons."}, "notes": ["A Bader charge is not an oxidation state: in a salt it's usually smaller, and in an alloy it also counts how the atoms share the space.", "Our own script averages the atoms' charges, and gives any maximum of the density on a bond between two like atoms of a non-metal or metalloid to those atoms.", "The remaining notes are on the crystal's structure and ground state.", "The gap in r²SCAN is typically 20 to 30% too narrow, by our tests."], "structure": {"cell": {"a": 3.806, "c": 12.747}, "sites": [["Li", "4c", 0, 0.5, 0], ["Li", "4e", 0, 0, 0.1486], ["O", "2a", 0, 0, 0], ["Cl", "4e", 0, 0, 0.3468]], "relaxed_in": "r²SCAN", "starting_structure": "a calculated one, made by putting other elements into a structure from the Materials Project or the Crystallography Open Database and relaxing it with the learned potential PET-OMat"}, "values": {"mean_charges_e": {"Li": 0.9, "O": -1.73, "Cl": -0.93}, "mean_basin_volumes_Å3": {"Li": 3.4, "O": 17.7, "Cl": 30.6}}, "ground_state": {"method": "r²SCAN", "program": "our DFT code", "energy_above_hull_meV_per_atom": 14, "magnetic_order": "none"}, "run_times": {"this_property": ["Our DFT code, r²SCAN single point with Bader charges (7 atoms, 400 k-points): 6 s on 4 vCPUs (Intel Xeon)."]}}